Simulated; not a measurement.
{"formula": "Sc6TeO12", "space_group": "R-3", "property": "electric field gradients and quadrupole couplings", "method": {"name": "r²SCAN", "program": "dft", "known_error": "In our tests on 74 crystals, 83 quadrupole couplings of various elements lay typically 10% from the measured ones, and within 25% four times in five, though small ones can be far off."}, "notes": ["The gradients are for atoms at rest. Vzz is the tensor's principal value of largest size. A coupling is the size of eQVzz/h, for the isotope's tabulated quadrupole moment Q (Stone, IAEA, INDC(NDS)-0833, 2021). A site's number counts its element's sites in the structure's order.", "Spin–orbit coupling is left out, which can move the gradients at and beside Te. In our tests it moved some heavy elements' by next to nothing, and Bi's in Bi₂Se₃ by over half.", "The remaining notes are on the crystal's structure and ground state.", "The gap in r²SCAN is typically 20 to 30% too narrow, by our tests."], "values": {"sites": {"Sc": {"Vzz_1e21_V_per_m2": -5.31, "asymmetry": 0.4, "Vzz_axis": "towards a neighbouring O", "isotope": "45Sc", "quadrupole_coupling_size_MHz": 28.2, "highest_NQR_line_MHz": 5.95}, "Te": {"Vzz_1e21_V_per_m2": 2.24, "asymmetry": 0.0}, "O1": {"Vzz_1e21_V_per_m2": 1.99, "asymmetry": 0.5, "isotope": "17O", "quadrupole_coupling_size_MHz": 1.23, "highest_NQR_line_MHz": 0.354}, "O2": {"Vzz_1e21_V_per_m2": 10.1, "asymmetry": 0.16, "isotope": "17O", "quadrupole_coupling_size_MHz": 6.24, "highest_NQR_line_MHz": 1.86}}}, "structure": {"cell": {"a": 9.253, "c": 8.736}, "sites": [["Sc", "18f", 0.0341, 0.249, 0.64], ["Te", "3a", 0, 0, 0], ["O", "18f", 0.0252, 0.2182, 0.3959], ["O", "18f", 0.0286, 0.1881, 0.8821]], "relaxed_in": "r²SCAN", "starting_structure": "a calculated one from the Materials Cloud three-dimensional crystals database, as copied in the data set Massive Atomic Diversity"}, "ground_state": {"method": "r²SCAN", "program": "dft", "energy_above_hull_meV_per_atom": 0, "magnetic_order": "none"}, "run_times": {"this_property": ["r²SCAN single point with electric field gradients (19 atoms, 160 k-points): 7 s on 4 vCPUs (AMD EPYC)."]}}